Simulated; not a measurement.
{"formula": "Zr2Rh5Sn", "space_group": "Pbam", "property": "plasma frequency and Fermi velocity", "method": {"name": "r²SCAN", "program": "The DFT code and BoltzTraP2 26.3.1", "known_error": "In our tests on 28 metals, its plasma frequencies missed the measured ones by 13% in the median and were mostly too high, most of all in the magnets Fe and FeSn, at 1.7 and 2.6 times the measured."}, "notes": ["BoltzTraP2 interpolated the bands from 2484 irreducible k-points. The sums over the Fermi surface are at 300 K, without spin–orbit coupling. The plasma frequency is Drude's, unscreened. All electrons are taken to have one mean free path λ, which isn't calculated. Correlations that make electrons heavier are left out."], "structure": {"cell": {"a": 5.605, "b": 11.075, "c": 4.119}, "sites": [["Zr", "4g", 0.184, 0.1416, 0], ["Rh", "2b", 0, 0, 0.5], ["Rh", "4g", 0.2059, 0.3851, 0], ["Rh", "4h", 0.0584, 0.7483, 0.5], ["Sn", "2d", 0, 0.5, 0.5]], "relaxed_in": "r²SCAN", "starting_structure": "a calculated one from the Alexandria database"}, "values": {"plasma_frequency_eV": 2.87, "rms_fermi_velocity_1e5_m_per_s": 3.39, "resistivity_times_mean_free_path_1e-16_ohm_m2": 21.3, "lowest_plasma_frequency_eV": 2.22, "highest_plasma_frequency_eV": 3.22, "resistivity_times_mean_free_path_along_best_axis_1e-16_ohm_m2": 16.7, "resistivity_times_mean_free_path_along_worst_axis_1e-16_ohm_m2": 37.5}, "ground_state": {"method": "r²SCAN", "program": "dft", "energy_above_hull_meV_per_atom": 0, "magnetic_order": "none"}, "notes_on_the_results": {"notes": ["The plasma frequency is 3.22 eV along c, 3.06 along a and 2.22 along b, with a root mean square of 2.87. On their own k-mesh, these sums have 0.44 states per eV and atom at the Fermi level.", "The resistivity times λ is 16.7 × 10⁻¹⁶ Ω m² along c, 18.5 along a and 37.5 along b, with a harmonic mean of 21.3."]}, "run_times": {"this_property": ["r²SCAN single point with band energies, 13 runs (16 atoms, 180 k-points): from 23 s (bands at 64 k-points) to 73 s (bands at 621 k-points) on 16 vCPUs (Intel Xeon), summing to 11 min.", "BoltzTraP2, band interpolation and Boltzmann transport, 5 runs (16 atoms, 7 bands): from 3 s (150 irreducible k-points) to 38 s (2,484 irreducible k-points) on 4 vCPUs (AMD EPYC), summing to 56 s.", "Together these used 2.9 vCPU-hours."]}}